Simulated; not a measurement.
{"formula": "DyZnAl", "space_group": "P6_3/mmc", "property": "electric field gradients and quadrupole couplings", "method": {"name": "r²SCAN", "program": "our DFT code", "known_error": "In our tests on 74 crystals, 83 quadrupole couplings of various elements lay typically 10% from the measured ones, and within 25% four times in five, though small ones can be far off."}, "notes": ["The gradients are for atoms at rest. Vzz is the tensor's principal value of largest size. A coupling is the size of eQVzz/h, for the isotope's tabulated quadrupole moment Q (Stone, IAEA, INDC(NDS)-0833, 2021).", "In our tests on five metals of lanthanides with 4f in the core, each relaxed in both codes, our DFT code's and VASP's gradients at atoms other than the lanthanide and Pt differed by up to a quarter, and small ones and their asymmetries by more.", "Any hyperfine field from the 4f moments of Dy is left out.", "The remaining notes are on the crystal's structure and ground state.", "A real form can lie above another if it is made at high pressure or temperature. DFT can also misrank two forms, as r²SCAN puts rutile above anatase, and hcp Co above bcc.", "Dy is calculated as trivalent, with its 4f electrons held in the core, so their moment and levels are left out. Its PAW file is pslibrary's, regenerated with an added f projector that was set by agreement with VASP."], "caution": "Some of these results are doubtful; see the notes after them.", "structure": {"cell": {"a": 4.432, "c": 7.213}, "sites": [["Dy", "2a", 0, 0, 0], ["Zn", "2c", "1/3", "2/3", 0.25], ["Al", "2d", "1/3", "2/3", 0.75]], "relaxed_in": "r²SCAN", "starting_structure": "a calculated one from the Materials Project"}, "values": {"sites": {"Dy": {"Vzz_1e21_V_per_m2": null}, "Zn": {"Vzz_1e21_V_per_m2": 6.02, "asymmetry": 0.0, "isotope": "67Zn", "quadrupole_coupling_size_MHz": 17.8, "highest_NQR_line_MHz": 5.33}, "Al": {"Vzz_1e21_V_per_m2": 2.27, "asymmetry": 0.0, "Vzz_axis": "along c", "isotope": "27Al", "quadrupole_coupling_size_MHz": 8.06, "highest_NQR_line_MHz": 2.42}}}, "ground_state": {"method": "r²SCAN", "program": "our DFT code", "energy_above_hull_meV_per_atom": 13, "magnetic_order_without_4f_moments": "none"}, "notes_on_the_results": {"notes": ["In 10²¹ V/m², Vzz comes out as −7.94 (asymmetry 0.00) at Dy. That isn't given as a value, since the 4f electrons are frozen as a round shell, which leaves out their own gradient.", "By Löwdin's projections, Al's p orbital along the axis of Vzz holds 0.92 electrons, and the two across it 1.00 each on average. These counts move charge from anions to cations, so they compare only between sites with like neighbours, and to about 0.03 electron. In our tests an imbalance of under 0.2 electron followed the gradient poorly.", "At Zn, a coarser mesh of k-points may change the gradient by up to a quarter, or by 0.04 × 10²¹ V/m² where it is small.", "The remaining notes are on the crystal's structure and ground state.", "Another structure of this formula, one built by analogy with a form of SmZnAl, in space group C2/m, lies 6 meV per atom below the crystal."]}, "run_times": {"this_property": ["Our DFT code, r²SCAN single point with electric field gradients (6 atoms, 4,332 k-points): 7 s on 16 vCPUs (AMD EPYC).", "Our DFT code, r²SCAN single point with electric field gradients (6 atoms, 1,764 k-points): 9 s on 4 vCPUs (AMD EPYC).", "Our DFT code, r²SCAN single point (6 atoms, 847 k-points): 8 s on 4 vCPUs (AMD EPYC).", "Together these used 3.0 vCPU-minutes."]}}